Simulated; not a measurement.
{"material": "amorphous Sn₇₄In₁₉Si₇ oxide", "nominal_atomic_percent": {"In": 6.54, "O": 65.58, "Si": 2.41, "Sn": 25.47}, "how_its_cells_were_made": "The learned potential PET-MAD-S 1.6 cooled 6 melts of about 99 atoms (starting temperature 3100 to 3700 K) at 69 to 82 K/ps, with its pressure corrected to DFT's, to 45% of their starting temperature, and then to 300 K in a few ps. VASP, in r²SCAN+rVV10 without spin, then relaxed each glass's atoms and volume at 0 K. Springs kept the hot anions from pairing. So fast a quench leaves more disorder than a real glass has, and the composition may really crystallise or unmix.", "cell": "Number 6 of 6. One cell's values scatter about the glass's.", "atoms_in_the_cell": {"In": 6, "O": 65, "Si": 3, "Sn": 25}, "structure": {"method": "A learned potential's quench, last relaxed in r²SCAN+rVV10 by our DFT code.", "cubic_cell_side_angstrom": 10.802, "positions_angstrom": {"In": [[8.16, 8.76, 7.37], [4.29, 5.42, 0.65], [0.96, 7.27, 6.14], [8.76, 2.89, 10.44], [2.67, 4.39, 7.73], [0.13, 10.71, 5.19]], "O": [[8.02, 1.59, 4.86], [2.17, 2.47, 8.67], [1.18, 0.22, 7.85], [3.65, 9.61, 8.03], [10.04, 6.07, 6.83], [2.32, 6.61, 3.65], [4.04, 1.05, 6.81], [7.14, 10.2, 6.18], [0.35, 4.86, 9.55], [7.49, 3.73, 2.27], [5.2, 5.65, 4.98], [2.52, 10.25, 2.52], [10.2, 1.55, 9.69], [1.65, 1.52, 0.93], [6.2, 8.54, 8.28], [4.29, 4.58, 2.63], [9.08, 7.38, 1.29], [1.37, 7.2, 10.25], [0.74, 7.96, 2.25], [1.39, 8.32, 7.95], [6.2, 6.4, 1.22], [10.33, 6.85, 4.23], [10.14, 9.44, 6.94], [1.76, 5.25, 1.16], [5.46, 3.67, 0.38], [6.68, 2.64, 7.5], [8.99, 7.4, 8.97], [2.92, 5.05, 9.79], [3.6, 3.58, 5.75], [9.57, 2.01, 1.31], [6.16, 5.94, 7.47], [3.97, 6.99, 8.42], [9.83, 4.88, 2.11], [3.99, 7.61, 0.42], [10.09, 1.52, 6.5], [5.14, 10.26, 0.84], [5.05, 10.68, 4.73], [2.58, 10.15, 10.28], [2.47, 5.88, 6.21], [10.78, 9.64, 9.75], [1.94, 1.34, 5.04], [5.6, 0.46, 8.6], [9.68, 9.93, 1.28], [7.09, 1.16, 2.58], [9.61, 3.8, 4.66], [5.05, 8.1, 6.12], [8.35, 4.92, 10.38], [0.86, 3.66, 6.74], [1.41, 9.0, 4.95], [8.3, 10.06, 9.17], [7.15, 8.87, 0.31], [7.81, 7.44, 5.75], [1.54, 4.26, 3.77], [7.08, 1.68, 10.38], [4.64, 3.85, 8.18], [10.55, 1.5, 3.72], [4.09, 1.69, 2.64], [9.22, 9.87, 4.17], [6.93, 8.86, 3.21], [4.04, 1.57, 10.23], [7.62, 4.42, 5.95], [4.53, 7.97, 3.22], [7.65, 6.22, 3.54], [5.61, 2.8, 4.55], [9.27, 3.49, 8.2]], "Si": [[1.53, 5.61, 10.4], [5.33, 7.29, 7.62], [0.42, 9.6, 8.17]], "Sn": [[6.58, 10.5, 10.11], [8.8, 2.37, 3.12], [3.35, 5.09, 4.41], [5.56, 2.59, 9.39], [5.59, 8.35, 1.5], [0.32, 2.23, 8.08], [5.22, 10.14, 6.84], [0.66, 2.91, 4.88], [0.65, 5.83, 2.68], [3.37, 0.52, 1.09], [5.61, 2.99, 2.45], [8.02, 5.61, 1.59], [9.47, 5.5, 8.7], [2.49, 8.53, 3.28], [6.16, 7.38, 4.51], [9.7, 8.51, 2.86], [5.66, 4.19, 6.42], [7.07, 10.7, 4.18], [2.92, 8.27, 9.52], [3.09, 0.65, 8.64], [8.85, 5.77, 5.14], [9.1, 8.71, 10.5], [8.39, 2.65, 6.48], [0.03, 0.59, 0.54], [3.94, 1.62, 4.84]]}}, "density": {"method": "The volume that VASP's r²SCAN+rVV10 gave after the learned potential's quench.", "known_error": "It was 4% from the measured density (root mean square) in 45 oxide glasses and dense films.", "g_per_cm3": 6.3}, "thermal_conductivity": {"method": "Calculated by the harmonic theory of Allen and Feldman, in r²SCAN+rVV10 without spin, by our plane-wave PAW DFT code. That relaxed the cell's atoms again at its volume, to 0.003 eV/Å, and found its force constants by perturbation theory, at 500 eV and Γ. They were interpolated to 4×4×4 wavevectors, with the long-ranged forces of the Born charges. A mode's diffusivity sums its couplings to the others by the heat flux, and we gave that sum's delta function a Gaussian's standard deviation of 1.1 meV, which is four spacings of the lower half of the modes. The modes have Bose–Einstein statistics, and the structure is frozen at every temperature. Anharmonicity, the long free paths of sound waves, any electrons' heat and a film's interfaces are left out.", "known_error": "It usually reads low, and it failed its check on films. For about 55 bulk oxide glasses at room temperature, it gave a median 0.8 of the measured value, and 0.65 to 1.1 for eight in ten. About a quarter of those were measured as diffusivities, which we multiplied by our own heat capacities. For 19 oxide and nitride films the median was 0.8 too, but that range was 0.5 to 1.6, and it predicted the changes between one laboratory's films no better than assuming none. In–Zn and In–Ga–Zn oxides read 0.45 to 0.75, and no oxide of Hf or Zr could be checked. Other temperatures are nearly unchecked, and the cold values can be much lower still, as Si₃N₄'s was at 100 K.", "at_300_k_w_per_m_k": 0.764, "along_x_y_and_z_at_300_k_w_per_m_k": [0.744, 0.771, 0.775], "by_temperature_w_per_m_k": {"100 K": 0.418, "150 K": 0.555, "200 K": 0.65, "250 K": 0.717, "300 K": 0.764, "400 K": 0.822, "500 K": 0.853, "600 K": 0.872}}, "dielectric_response": {"method": "Perturbation theory in r²SCAN+rVV10 by our DFT code, on a shifted 2×2×2 mesh, with the ions' part from the harmonic modes at Γ. One soft mode can dominate that part in a cell.", "known_error": "These weren't themselves checked against measurements. In 356 oxide cells both constants were a median 2% above those of a method in VASP, whose static constant erred by about 25% against measured oxides. That one was 1.6 to 1.8 times too high for five of nine films with much La or Zr, and only 0.4 to 0.6 of the four highest measured constants, those of Nb₂O₅, SrTa₂O₆, LaLuO₃ and a bismuth borate.", "electronic_dielectric_constant": 4.17, "static_dielectric_constant": 13.7, "mean_born_charges_e": {"In": 3.47, "O": -2.05, "Si": 3.2, "Sn": 4.11}}, "run_times": ["r²SCAN+rVV10 relaxation, perturbation theory with a field and Allen–Feldman sums in our DFT code (99 atoms): 776 s on 16 vCPUs (AMD EPYC)."]}